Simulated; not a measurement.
{"material": "amorphous Al₀.₆Ta₀.₄O₁.₆₃N₀.₁₈ on monolayer MoTe₂", "family": "amorphous insulators on monolayer channels", "design": {"channel": "MoTe2", "host": "Al", "guest": "Ta", "share": 0.4, "nitrogen": 0.1}, "what": "one periodic stack of amorphous Al₀.₆Ta₀.₄O₁.₆₃N₀.₁₈ and monolayer MoTe₂, with two interfaces", "formula": "Al33Mo12Ta22H8N11O92Te24", "method": "A stack is periodic, with one perfect trigonal prismatic sheet of 12 formula units between the two faces of a film of the insulator. The film was melted and quenched alone by the learned potential PET-MAD, with every mass set to 25 u, and four hydrogens on each face, which extra anions balance (two H₂O in an oxide). Restraints kept it within 21 Å, the anions apart, and each hydrogen on an anion near its face. That potential, with D3's dispersion, laid the sheet on the film and set the stack's height. Then r²SCAN+rVV10 relaxed its atoms for up to about eight steps at Γ, and r²SCAN at one other k-point lined up the sheet and the film's middle by the potentials at their atoms. The insulator's edges are medians over 6 cells of the glass alone, which PET-MAD quenched and r²SCAN relaxed. They are from PBE0 with 1/ε∞ of exact exchange, in one snapshot of PET-MAD's zero-point and 300 K vibrations. The sheet is cut from the 2H crystal, as r²SCAN+rVV10 relaxes that. Its edges are the free sheet's in HSE06, each moved as spin–orbit coupling moves r²SCAN's. The code is our DFT code, but for the crystal, the spin–orbit shifts and the glass's ε∞, which are VASP's.", "check_against_measurements": {"summary": "This method failed its check, against 20 barriers for holes by photoemission on MoS₂ and WS₂ of one or more layers. A change of insulator was 1.31 eV off (root mean square), where 0.5 was allowed and predicting no change gives 1.28. The values were 1.0 eV off, and the worst, one each of TiO₂ and ZnO, 2.5 eV. Three changes of channel on silica were 0.95 eV off, against 0.57. Six conduction edges by internal photoemission were from 0.4 eV too low to 1.4 eV too high. These figures are from before hydrogen was tethered to the anions in the melt. The channel's gap, which the barrier for electrons subtracts, is unchecked, as are the density, the permittivity and the bonds.", "properties": {}}, "caveats": ["The barriers rest on the dipoles of the film's faces, which the potential and the assumed amount of hydrogen set, and the standard errors leave that out. The potential feels no long-range field, and nothing keeps a film unpolarised. So a stack's barriers are for the film's middle, between faces whose own can differ by 2 eV. An insulator that is grown on a sheet may meet it quite differently, and its screening of the sheet's gap isn't included.", "A stack has a gap if r²SCAN gives it over 0.3 eV at its one k-point. The others are averaged in, and the mean is unsound if they are the majority.", "By our own rule, a cell is partly crystallised if its cations' strongest Bragg peak is over half a perfect crystal's. Glassy ones have 0.15 to 0.4 of it, and some lie between.", "The hybrid's gaps of these glasses can miss those of real films by about 2 eV either way. Silica's is 9.9 eV against a measured 8.9 (Afanas'ev and Stesmans, 2000).", "The quick quench leaves defects in some films, such as molecules of water, or silicon with under four anions."], "this_stack": {"electron_barrier_ev": 0.777, "hole_barrier_ev": 3.281, "r2scan_gap_at_one_k_point_ev": 1.166}, "mean_of_all_stacks": {"electron_barrier_ev": 0.937, "hole_barrier_ev": 3.118, "percent_with_a_gap": 100.0}, "partly_crystallised": false, "strongest_bragg_peak_of_the_cations": 0.156, "closest_pair_across_without_hydrogen": {"atoms": "Te–Al", "angstrom": 3.07}, "hydrogens_on_no_anion": 0, "oxygens_with_two_or_more_hydrogens": 0, "quench_ps": 14.4, "structure_from_learned_potential": {"lattice_angstrom": [[12.271, 0.0, 0.0], [-6.135, 10.627, 0.0], [0.0, 0.0, 26.268]], "sites_fractional": [["Mo", 0.1244, 0.6725, 0.0741], ["Te", 0.7873, 0.3384, 0.006], ["Te", 0.7869, 0.3366, 0.1423], ["Mo", 0.2886, 0.0064, 0.0736], ["Te", 0.9522, 0.6715, 0.0079], ["Te", 0.9556, 0.6721, 0.1406], ["Mo", 0.1213, 0.1723, 0.0732], ["Te", 0.7881, 0.8383, 0.0052], ["Te", 0.7855, 0.8386, 0.1418], ["Mo", 0.2885, 0.5057, 0.0733], ["Te", 0.9541, 0.1725, 0.0056], ["Te", 0.9556, 0.1724, 0.1422], ["Mo", 0.4563, 0.839, 0.0735], ["Te", 0.1212, 0.5048, 0.0051], ["Te", 0.1243, 0.5063, 0.1429], ["Mo", 0.4542, 0.3377, 0.0742], ["Te", 0.1209, 0.0047, 0.0052], ["Te", 0.1231, 0.008, 0.1423], ["Mo", 0.6212, 0.6708, 0.0736], ["Te", 0.2892, 0.3384, 0.0049], ["Te", 0.2873, 0.3386, 0.1415], ["Mo", 0.7877, 0.0057, 0.0739], ["Te", 0.4557, 0.6721, 0.005], ["Te", 0.455, 0.6717, 0.1416], ["Mo", 0.6201, 0.171, 0.0741], ["Te", 0.2899, 0.8396, 0.0055], ["Te", 0.2906, 0.841, 0.1415], ["Mo", 0.7847, 0.5028, 0.0746], ["Te", 0.4551, 0.1722, 0.0051], ["Te", 0.4539, 0.1718, 0.1429], ["Mo", 0.9547, 0.8414, 0.0745], ["Te", 0.6201, 0.5031, 0.0061], ["Te", 0.6188, 0.5038, 0.1431], ["Mo", 0.9558, 0.3399, 0.0742], ["Te", 0.6223, 0.0061, 0.0053], ["Te", 0.6206, 0.0045, 0.1428], ["O", 0.816, 0.1836, 0.712], ["O", 0.8257, 0.8562, 0.5489], ["Ta", 0.6316, 0.1684, 0.3209], ["O", 0.6249, 0.6993, 0.3742], ["O", 0.2145, 0.408, 0.3826], ["O", 0.9019, 0.481, 0.3683], ["Al", 0.0415, 0.4492, 0.5369], ["Ta", 0.6921, 0.8726, 0.6834], ["O", 0.5189, 0.225, 0.3327], ["O", 0.2523, 0.8198, 0.804], ["Al", 0.3989, 0.4463, 0.5006], ["Ta", 0.8133, 0.8525, 0.8153], ["Al", 0.3328, 0.3014, 0.6349], ["O", 0.5364, 0.3486, 0.8895], ["N", 0.8172, 0.2143, 0.5883], ["Ta", 0.6457, 0.602, 0.4216], ["Al", 0.779, 0.3415, 0.5792], ["O", 0.2442, 0.338, 0.4964], ["O", 0.1974, 0.0239, 0.3301], ["O", 0.4405, 0.3523, 0.2398], ["O", 0.7249, 0.9296, 0.7503], ["O", 0.9629, 0.328, 0.492], ["N", 0.5962, 0.9961, 0.3503], ["O", 0.4991, 0.3636, 0.6243], ["Al", 0.2092, 0.6984, 0.8434], ["O", 0.8715, 0.4505, 0.7464], ["Ta", 0.1482, 0.4243, 0.6478], ["O", 0.5193, 0.5645, 0.8884], ["O", 0.7753, 0.7934, 0.6652], ["O", 0.2332, 0.2131, 0.5838], ["O", 0.9121, 0.8235, 0.8601], ["Al", 0.9233, 0.687, 0.8753], ["O", 0.9687, 0.325, 0.3785], ["Al", 0.9359, 0.6346, 0.3878], ["Al", 0.5225, 0.6586, 0.3228], ["Al", 0.8549, 0.7311, 0.573], ["O", 0.5335, 0.7528, 0.5666], ["N", 0.8219, 0.7472, 0.7583], ["O", 0.9474, 0.7195, 0.5239], ["N", 0.0474, 0.7089, 0.4399], ["O", 0.2736, 0.1972, 0.6855], ["Ta", 0.9712, 0.4267, 0.3132], ["O", 0.0726, 0.134, 0.381], ["Ta", 0.5387, 0.5289, 0.741], ["Al", 0.2487, 0.3824, 0.7759], ["Ta", 0.8199, 0.1187, 0.7779], ["O", 0.2109, 0.2803, 0.2968], ["Ta", 0.4264, 0.0323, 0.6541], ["O", 0.6224, 0.8709, 0.4553], ["O", 0.4459, 0.5142, 0.4403], ["Ta", 0.8529, 0.3216, 0.4296], ["O", 0.6539, 0.6747, 0.4889], ["O", 0.8385, 0.7304, 0.2523], ["O", 0.5257, 0.19, 0.6815], ["N", 0.011, 0.7359, 0.3317], ["Al", 0.3515, 0.404, 0.2721], ["O", 0.1768, 0.4442, 0.7362], ["O", 0.4359, 0.4917, 0.3286], ["Al", 0.6061, 0.348, 0.666], ["Al", 0.1967, 0.7178, 0.4649], ["O", 0.9145, 0.6153, 0.8166], ["O", 0.6464, 0.532, 0.8055], ["O", 0.5197, 0.0508, 0.2667], ["O", 0.7007, 0.1133, 0.8141], ["O", 0.531, 0.0032, 0.611], ["O", 0.78, 0.2903, 0.2909], ["O", 0.8114, 0.6515, 0.4098], ["Al", 0.6822, 0.0526, 0.5915], ["O", 0.8777, 0.6205, 0.6935], ["Ta", 0.622, 0.0147, 0.425], ["O", 0.3242, 0.5132, 0.2415], ["O", 0.4466, 0.5204, 0.5656], ["O", 0.5098, 0.3945, 0.5141], ["Ta", 0.9727, 0.7032, 0.2641], ["Al", 0.9662, 0.9832, 0.5211], ["Al", 0.4915, 0.2785, 0.3902], ["O", 0.6414, 0.454, 0.7179], ["O", 0.3753, 0.7747, 0.2415], ["O", 0.3508, 0.6962, 0.8643], ["O", 0.6516, 0.7953, 0.846], ["Al", 0.3573, 0.0305, 0.4673], ["N", 0.8793, 0.9843, 0.2648], ["O", 0.8975, 0.0269, 0.8138], ["Al", 0.5161, 0.2549, 0.5087], ["O", 0.0051, 0.9879, 0.7094], ["O", 0.2394, 0.0339, 0.7696], ["O", 0.6124, 0.7477, 0.2722], ["O", 0.0276, 0.476, 0.6786], ["O", 0.6391, 0.289, 0.5486], ["Ta", 0.0761, 0.8618, 0.4725], ["O", 0.6969, 0.2301, 0.3904], ["Ta", 0.6596, 0.8193, 0.518], ["Al", 0.1756, 0.8815, 0.315], ["O", 0.3729, 0.1163, 0.5266], ["N", 0.094, 0.7147, 0.8927], ["O", 0.1277, 0.8382, 0.2473], ["Ta", 0.4492, 0.8895, 0.2975], ["O", 0.7187, 0.5914, 0.5842], ["O", 0.0373, 0.2519, 0.6639], ["N", 0.1441, 0.5679, 0.3086], ["O", 0.2745, 0.683, 0.4213], ["O", 0.3093, 0.4282, 0.6488], ["O", 0.1057, 0.5533, 0.8122], ["O", 0.5252, 0.784, 0.6639], ["O", 0.2913, 0.026, 0.6211], ["O", 0.1524, 0.2206, 0.7801], ["Al", 0.2905, 0.6197, 0.2672], ["N", 0.1177, 0.3909, 0.5783], ["O", 0.8464, 0.4533, 0.4644], ["Ta", 0.0971, 0.2741, 0.3447], ["Ta", 0.1631, 0.1079, 0.7363], ["O", 0.4961, 0.6413, 0.7761], ["O", 0.9189, 0.4783, 0.5606], ["O", 0.9178, 0.5159, 0.2567], ["O", 0.7572, 0.3866, 0.6428], ["Al", 0.8896, 0.4871, 0.6789], ["Al", 0.86, 0.1691, 0.5197], ["Al", 0.7682, 0.8218, 0.2602], ["Al", 0.2591, 0.6863, 0.3577], ["Ta", 0.024, 0.4394, 0.7624], ["Al", 0.1434, 0.2689, 0.5456], ["N", 0.3023, 0.85, 0.3327], ["N", 0.7713, 0.1463, 0.459], ["Al", 0.3607, 0.4191, 0.388], ["Ta", 0.477, 0.6589, 0.8468], ["O", 0.7254, 0.9975, 0.5385], ["O", 0.7647, 0.0155, 0.6409], ["O", 0.59, 0.4385, 0.3986], ["O", 0.0026, 0.2992, 0.2888], ["O", 0.7781, 0.5884, 0.9019], ["Al", 0.5699, 0.4763, 0.5723], ["Ta", 0.8032, 0.5792, 0.7652], ["O", 0.2873, 0.6144, 0.6314], ["Al", 0.9525, 0.5852, 0.5024], ["Al", 0.2459, 0.0765, 0.5671], ["O", 0.1099, 0.5973, 0.5089], ["O", 0.5313, 0.5851, 0.6759], ["O", 0.4004, 0.6979, 0.327], ["Ta", 0.9495, 0.8099, 0.6911], ["O", 0.961, 0.9182, 0.4608], ["O", 0.4817, 0.1965, 0.4459], ["Al", 0.2386, 0.8921, 0.7527], ["O", 0.4754, 0.9897, 0.4533], ["O", 0.9597, 0.2901, 0.7966], ["Al", 0.2013, 0.1058, 0.3828], ["Al", 0.6276, 0.5067, 0.8769], ["O", 0.0966, 0.8253, 0.7172], ["O", 0.3386, 0.2628, 0.3885], ["O", 0.9671, 0.8041, 0.6219], ["Al", 0.8763, 0.1856, 0.6512], ["O", 0.1021, 0.976, 0.5385], ["Ta", 0.4393, 0.6256, 0.6232], ["O", 0.215, 0.0148, 0.435], ["O", 0.3589, 0.9243, 0.7076], ["O", 0.2439, 0.8702, 0.4925], ["O", 0.9886, 0.1343, 0.5319], ["O", 0.3871, 0.3926, 0.7497], ["O", 0.3084, 0.4664, 0.8338], ["H", 0.863, 0.0563, 0.2695], ["H", 0.4578, 0.2961, 0.2593], ["H", 0.8321, 0.4538, 0.2474], ["H", 0.9725, 0.0157, 0.2668], ["H", 0.1463, 0.8054, 0.9055], ["H", 0.0851, 0.6632, 0.9247], ["H", 0.5663, 0.2912, 0.8831], ["H", 0.3058, 0.4155, 0.8623]]}, "structure_after_r2scan": {"lattice_angstrom": [[12.271, 0.0, 0.0], [-6.135, 10.627, 0.0], [0.0, 0.0, 26.268]], "sites_fractional": [["Mo", 0.1129, 0.6795, 0.074], ["Te", 0.7739, 0.3452, 0.0054], ["Te", 0.7732, 0.3438, 0.1425], ["Mo", 0.2722, 0.012, 0.0737], ["Te", 0.9407, 0.6804, 0.0085], ["Te", 0.9427, 0.6787, 0.14], ["Mo", 0.1076, 0.1777, 0.073], ["Te", 0.7759, 0.847, 0.0052], ["Te", 0.7711, 0.8445, 0.1414], ["Mo", 0.2747, 0.5115, 0.0729], ["Te", 0.9406, 0.1803, 0.0055], ["Te", 0.9418, 0.1801, 0.142], ["Mo", 0.445, 0.8479, 0.0728], ["Te", 0.1085, 0.5121, 0.0051], ["Te", 0.1121, 0.5134, 0.1429], ["Mo", 0.4415, 0.3456, 0.074], ["Te", 0.1071, 0.012, 0.0044], ["Te", 0.1094, 0.0156, 0.1437], ["Mo", 0.6092, 0.6762, 0.0726], ["Te", 0.2753, 0.3446, 0.0046], ["Te", 0.2734, 0.3445, 0.1414], ["Mo", 0.773, 0.013, 0.0737], ["Te", 0.4431, 0.6791, 0.0045], ["Te", 0.4436, 0.6788, 0.1404], ["Mo", 0.6081, 0.1764, 0.074], ["Te", 0.277, 0.8478, 0.0056], ["Te", 0.2791, 0.8484, 0.1417], ["Mo", 0.7702, 0.509, 0.0741], ["Te", 0.4412, 0.1781, 0.0058], ["Te", 0.4406, 0.178, 0.1424], ["Mo", 0.9431, 0.8511, 0.0749], ["Te", 0.6065, 0.5087, 0.0051], ["Te", 0.6059, 0.5111, 0.1434], ["Mo", 0.9424, 0.3483, 0.0741], ["Te", 0.6096, 0.0136, 0.004], ["Te", 0.6076, 0.0108, 0.1431], ["O", 0.8408, 0.1891, 0.7148], ["O", 0.8306, 0.8554, 0.5491], ["Ta", 0.6339, 0.1647, 0.3194], ["O", 0.6273, 0.6993, 0.374], ["O", 0.2171, 0.4073, 0.3839], ["O", 0.904, 0.4804, 0.3695], ["Al", 0.0467, 0.4501, 0.5364], ["Ta", 0.6994, 0.8721, 0.6845], ["O", 0.5226, 0.2212, 0.3339], ["O", 0.248, 0.8208, 0.8066], ["Al", 0.4047, 0.4449, 0.5006], ["Ta", 0.8169, 0.8487, 0.8163], ["Al", 0.3374, 0.3, 0.6344], ["O", 0.517, 0.3398, 0.8803], ["N", 0.8248, 0.2143, 0.5896], ["Ta", 0.6494, 0.6025, 0.4208], ["Al", 0.7843, 0.3401, 0.5793], ["O", 0.2504, 0.3366, 0.496], ["O", 0.2026, 0.0234, 0.3302], ["O", 0.4421, 0.349, 0.2418], ["O", 0.7397, 0.9291, 0.7512], ["O", 0.968, 0.3273, 0.4923], ["N", 0.5983, 0.9931, 0.3501], ["O", 0.5035, 0.3626, 0.6239], ["Al", 0.2085, 0.6958, 0.8436], ["O", 0.8729, 0.4455, 0.7457], ["Ta", 0.1539, 0.4245, 0.6468], ["O", 0.5193, 0.5627, 0.887], ["O", 0.7796, 0.7908, 0.6658], ["O", 0.2385, 0.212, 0.5833], ["O", 0.9068, 0.8106, 0.8619], ["Al", 0.9185, 0.6735, 0.878], ["O", 0.972, 0.3254, 0.3801], ["Al", 0.9388, 0.6358, 0.3864], ["Al", 0.5243, 0.6604, 0.3223], ["Al", 0.8594, 0.7306, 0.5726], ["O", 0.5398, 0.7533, 0.568], ["N", 0.8327, 0.7469, 0.7591], ["O", 0.9519, 0.7186, 0.5238], ["N", 0.0499, 0.708, 0.4394], ["O", 0.2761, 0.1941, 0.684], ["Ta", 0.9741, 0.4292, 0.3136], ["O", 0.0757, 0.133, 0.3825], ["Ta", 0.5388, 0.5224, 0.7409], ["Al", 0.2493, 0.3774, 0.7759], ["Ta", 0.8354, 0.119, 0.7812], ["O", 0.2142, 0.2798, 0.2989], ["Ta", 0.4301, 0.0295, 0.6548], ["O", 0.6275, 0.8748, 0.4564], ["O", 0.4508, 0.513, 0.4404], ["Ta", 0.8549, 0.3185, 0.4304], ["O", 0.6589, 0.6761, 0.4887], ["O", 0.8397, 0.7423, 0.2533], ["O", 0.5287, 0.1884, 0.681], ["N", 0.0124, 0.7353, 0.3304], ["Al", 0.3538, 0.4026, 0.2726], ["O", 0.1766, 0.4367, 0.7356], ["O", 0.4388, 0.493, 0.329], ["Al", 0.6101, 0.3463, 0.6655], ["Al", 0.1997, 0.7185, 0.4645], ["O", 0.9124, 0.6065, 0.8178], ["O", 0.6491, 0.5315, 0.8042], ["O", 0.5245, 0.0485, 0.2663], ["O", 0.708, 0.106, 0.8136], ["O", 0.5374, 0.001, 0.6132], ["O", 0.7834, 0.2891, 0.2916], ["O", 0.8157, 0.6529, 0.4103], ["Al", 0.6885, 0.0518, 0.5928], ["O", 0.8845, 0.6193, 0.6941], ["Ta", 0.6249, 0.0186, 0.4243], ["O", 0.327, 0.5122, 0.2426], ["O", 0.4522, 0.5202, 0.5657], ["O", 0.5157, 0.3936, 0.5148], ["Ta", 0.9688, 0.7064, 0.2623], ["Al", 0.9704, 0.9834, 0.5218], ["Al", 0.496, 0.2789, 0.3901], ["O", 0.6443, 0.4507, 0.7175], ["O", 0.3708, 0.7713, 0.2409], ["O", 0.3518, 0.6947, 0.8619], ["O", 0.6539, 0.7928, 0.8444], ["Al", 0.36, 0.0307, 0.4668], ["N", 0.8744, 0.9966, 0.2662], ["O", 0.9063, 0.0242, 0.8178], ["Al", 0.5209, 0.2533, 0.5091], ["O", 0.0079, 0.9855, 0.709], ["O", 0.2458, 0.0373, 0.7695], ["O", 0.6123, 0.7577, 0.273], ["O", 0.0297, 0.4706, 0.6776], ["O", 0.6425, 0.2832, 0.5494], ["Ta", 0.0791, 0.8616, 0.4717], ["O", 0.6976, 0.2171, 0.3918], ["Ta", 0.664, 0.8202, 0.5178], ["Al", 0.1757, 0.8797, 0.3135], ["O", 0.3769, 0.1151, 0.5267], ["N", 0.0879, 0.6962, 0.894], ["O", 0.1253, 0.8377, 0.2462], ["Ta", 0.4497, 0.8851, 0.2963], ["O", 0.7241, 0.5906, 0.5845], ["O", 0.0494, 0.2492, 0.6607], ["N", 0.1463, 0.5674, 0.3094], ["O", 0.2787, 0.6856, 0.421], ["O", 0.3146, 0.4272, 0.6481], ["O", 0.1096, 0.5548, 0.8083], ["O", 0.5315, 0.7811, 0.666], ["O", 0.2955, 0.0227, 0.6208], ["O", 0.1505, 0.216, 0.7789], ["Al", 0.2899, 0.6171, 0.2668], ["N", 0.1257, 0.3933, 0.5772], ["O", 0.8475, 0.4498, 0.4658], ["Ta", 0.0993, 0.2731, 0.346], ["Ta", 0.1664, 0.1064, 0.7353], ["O", 0.4998, 0.6369, 0.7752], ["O", 0.9238, 0.4777, 0.5608], ["O", 0.9224, 0.5202, 0.2572], ["O", 0.761, 0.3852, 0.6427], ["Al", 0.8936, 0.4848, 0.6789], ["Al", 0.8659, 0.1689, 0.5208], ["Al", 0.7678, 0.8334, 0.2581], ["Al", 0.2602, 0.687, 0.3573], ["Ta", 0.0249, 0.4331, 0.7621], ["Al", 0.1496, 0.2691, 0.5451], ["N", 0.304, 0.8499, 0.3317], ["N", 0.7748, 0.1458, 0.4616], ["Al", 0.3636, 0.4192, 0.3878], ["Ta", 0.4782, 0.6572, 0.8459], ["O", 0.7339, 0.9976, 0.5404], ["O", 0.7713, 0.0166, 0.6429], ["O", 0.5957, 0.4389, 0.3982], ["O", 0.0064, 0.3017, 0.2906], ["O", 0.7708, 0.5701, 0.9009], ["Al", 0.575, 0.4768, 0.5726], ["Ta", 0.8059, 0.5753, 0.7655], ["O", 0.2925, 0.6142, 0.6334], ["Al", 0.9558, 0.5842, 0.5016], ["Al", 0.2497, 0.0744, 0.5672], ["O", 0.1141, 0.5981, 0.5087], ["O", 0.535, 0.5809, 0.6754], ["O", 0.4002, 0.6967, 0.3269], ["Ta", 0.9552, 0.808, 0.6913], ["O", 0.9649, 0.9192, 0.4613], ["O", 0.4856, 0.1974, 0.4461], ["Al", 0.244, 0.8949, 0.7541], ["O", 0.4767, 0.989, 0.4524], ["O", 0.9666, 0.2921, 0.8023], ["Al", 0.2051, 0.1068, 0.3819], ["Al", 0.6215, 0.4976, 0.876], ["O", 0.1045, 0.828, 0.7167], ["O", 0.3434, 0.2634, 0.3883], ["O", 0.9708, 0.8025, 0.6219], ["Al", 0.8873, 0.1851, 0.6516], ["O", 0.1053, 0.9747, 0.539], ["Ta", 0.4444, 0.6248, 0.6238], ["O", 0.2183, 0.0161, 0.4351], ["O", 0.3656, 0.9256, 0.7097], ["O", 0.2454, 0.8702, 0.4927], ["O", 0.9949, 0.1348, 0.5326], ["O", 0.3865, 0.3861, 0.7492], ["O", 0.3091, 0.4635, 0.8331], ["H", 0.8548, 0.0673, 0.268], ["H", 0.4487, 0.2834, 0.2592], ["H", 0.8431, 0.4566, 0.2423], ["H", 0.9678, 0.0338, 0.26], ["H", 0.1384, 0.779, 0.9135], ["H", 0.072, 0.6308, 0.9217], ["H", 0.5383, 0.2748, 0.8782], ["H", 0.3097, 0.4146, 0.8619]]}, "definitions": "The barrier for holes is the channel's valence edge less the insulator's, and that for electrons is the insulator's conduction edge less the channel's. By our own rule, the glass's valence edge passes over one filled level for every 20 anions, which in oxides usually puts it 0.2 to 0.7 eV under the highest, and with nitrogen can put it further. Its conduction edge passes over up to as many empty levels that are spread over fewer than ten atoms.", "run_times": ["r²SCAN and HSE06 on the channel in our DFT code, 2 runs (3 to 12 atoms): 17 to 235 s each on 16 vCPUs (AMD EPYC, Intel Xeon).", "melt, quench and vibrations of the glass with PET-MAD, 6 runs (112 atoms): 1,071 to 1,195 s each on 4 vCPUs (Intel Xeon).", "r²SCAN relaxation of the glass in our DFT code, 6 runs (112 atoms): 168 to 369 s each on 16 vCPUs (AMD EPYC, Intel Xeon).", "levels of the glass in our DFT code, once with HSE06 and twice with dielectric-dependent PBE0, 6 runs (112 atoms): 182 to 324 s each on 16 vCPUs (AMD EPYC).", "melt and quench of the film with PET-MAD, 16 runs (166 atoms): 1,031 to 3,169 s each on 4 vCPUs (AMD EPYC, Intel Xeon).", "relaxation of the sheet on the film with PET-MAD and D3, 16 runs (202 atoms): 475 to 1,408 s each on 4 vCPUs (AMD EPYC, Intel Xeon).", "r²SCAN+rVV10 relaxation of the stack in our DFT code, 16 runs (202 atoms): 98 to 192 s each on 16 vCPUs (AMD EPYC, Intel Xeon)."]}